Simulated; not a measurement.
{"formula": "Y4N2Te2Se", "space_group": "C2/m", "property": "Bader charges", "method": {"name": "r²SCAN, with Bader's analysis of the density", "program": "our DFT code", "known_error": "In our tests on over 100 crystals, our DFT code's and VASP's mean charges of an element differed by 0.01 e in the median, and by about 0.3 e at most, in perchlorates, where our DFT code's match a calculation with all the electrons."}, "notes": ["Sites are numbered by element in the order of the structure's list, and are given only where an element's atoms differ by 0.05 e or more.", "A Bader charge is not an oxidation state: in a salt it's usually smaller, and in an alloy it also counts how the atoms share the space.", "Our own script averages the atoms' charges, and gives any maximum of the density on a bond between two like atoms of a non-metal or metalloid to those atoms.", "The values leave out spin–orbit coupling."], "caution": "The crystal's structure or ground state is in some doubt; see the notes after the results.", "values": {"mean_charges_e": {"Y": 1.94, "N": -1.82, "Te": -1.35, "Se": -1.41}, "charges_of_unlike_sites_e": {"Y1": 2.0, "Y2": 1.88}, "mean_basin_volumes_Å3": {"Y": 15.7, "N": 17.1, "Te": 44.7, "Se": 32.3}}, "structure": {"cell": {"a": 15.64, "b": 4.013, "c": 7.263, "beta": 106.5}, "sites": [["Y", "4i", 0.2104, 0, 0.1482], ["Y", "4i", 0.446, 0, 0.2262], ["N", "4i", 0.3233, 0, 0.0119], ["Te", "4i", 0.1344, 0, 0.5374], ["Se", "2a", 0, 0, 0]], "relaxed_in": "r²SCAN", "starting_structure": "a calculated one from the Alexandria database"}, "ground_state": {"method": "r²SCAN", "program": "our DFT code", "energy_above_hull_meV_per_atom": 48, "magnetic_order": "none"}, "notes_on_the_results": {"notes": ["The remaining notes are on the crystal's structure and ground state.", "Without spin–orbit coupling, a narrow gap in r²SCAN of a compound of Sb, Te, Hg or Tl can be too wide as well as too narrow."]}, "run_times": {"this_property": ["Our DFT code, r²SCAN single point with Bader charges (9 atoms, 200 k-points): 23 s on 4 vCPUs (AMD EPYC)."]}}